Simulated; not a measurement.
{"formula": "MgNi2O4", "space_group": "I4_1/amd", "property": "phonon spectrum", "method": {"name": "harmonic phonons by finite displacements in r²SCAN+U", "program": "The DFT code for the forces and phonopy 4.13 for the interpolation, with our own scripts for the force constants and sums", "known_error": "In our tests of r²SCAN on magnetic insulators, mostly with a U, the highest optical frequency at Γ, without any longitudinal shift, was typically 1% from the measured one and at worst 35% (17 crystals), and the entropy, which lacks the spins' part, up to 22% too low (4)."}, "notes": ["The force constants are from frozen waves at 4 distinct wavevectors, on a superlattice that is at least 11 Å across.", "The sums over the modes are given whether or not the crystal survives to each temperature, and leave out anharmonicity, thermal expansion and the spins' part.", "An instability between the calculated wavevectors could be missed, as could a weak one to a uniform strain.", "The Debye temperature is that of a Debye spectrum with the same mean frequency, and can lie far from the usual one, which rests on the sound waves.", "The dispersion's lines are in the reciprocal axes of the conventional cell, and run from Γ up to the wave that doubles the primitive cell. A point with * is interpolated, which is least sure for the lowest branches, and can make a real mode imaginary. Without the LO–TO splitting, its longitudinal modes may be too low at ζ = 0, and any interpolated point is less sure.", "Wavevectors q are in the reciprocal axes of the conventional cell.", "The remaining notes are on the crystal's structure and ground state.", "In our tests on oxides, the gap in r²SCAN with a U missed measured ones by 0.5 eV on average, and was about as often too wide as too narrow.", "r²SCAN+U can choose the wrong magnetic order, or give one to a crystal that really has none."], "caution": "Some of these results are doubtful; see the notes after them.", "structure": {"origin_choice": 2, "cell": {"a": 5.611, "c": 8.863}, "sites": [["Mg", "4a", 0, 0.75, 0.125], ["Ni", "8d", 0, 0, 0.5], ["O", "16h", 0, 0.0248, 0.2615]], "relaxed_in": "r²SCAN+U (U = 2.4 eV on Ni)", "starting_structure": "a calculated one from the Materials Project"}, "values": {"has_imaginary_modes": false, "highest_frequency_cm-1": 700, "optical_frequencies_at_gamma_cm-1": [178, 178, 227, 227, 246, 253, 257, 269, 269, 277, 313, 313, 321, 327, 335, 335, 345, 368, 383, 411, 450, 460, 460, 462, 499, 515, 521, 521, 547, 559, 559, 564, 564, 638, 643, 653, 665, 665, 679], "frequencies_at_zone_boundary_cm-1": {"q = (1/2, 0, 1/2)": [95, 105, 152, 163, 181, 200, 234, 237, 257, 266, 281, 290, 294, 295, 307, 314, 338, 350, 353, 384, 386, 395, 403, 408, 434, 460, 463, 469, 484, 529, 539, 546, 553, 584, 605, 606, 610, 625, 652, 656, 668, 700], "q = (0, 0, 1)": [126, 126, 140, 140, 209, 209, 231, 231, 257, 257, 283, 283, 302, 302, 303, 303, 343, 343, 346, 346, 375, 375, 387, 387, 454, 454, 506, 506, 528, 528, 535, 535, 538, 538, 566, 566, 644, 644, 661, 661, 664, 664], "q = (1/2, 1/2, 0)": [141, 141, 173, 173, 226, 226, 239, 239, 251, 251, 262, 262, 294, 294, 310, 310, 318, 318, 375, 375, 403, 403, 428, 428, 440, 440, 462, 462, 489, 489, 568, 568, 597, 597, 616, 616, 623, 623, 639, 639, 652, 652]}, "dispersion_cm-1": {"(ζ, 0, 0)": {"ζ = 0": [0, 0, 0, 178, 178, 227, 227, 246, 253, 257, 269, 269, 277, 313, 313, 321, 327, 335, 335, 345, 368, 383, 411, 450, 460, 460, 462, 499, 515, 521, 521, 547, 559, 559, 564, 564, 638, 643, 653, 665, 665, 679], "ζ = 1/2*": [86, 123, 158, 171, 174, 209, 220, 234, 256, 261, 270, 286, 300, 303, 309, 321, 337, 345, 351, 385, 393, 398, 401, 412, 420, 457, 466, 472, 487, 528, 541, 547, 552, 581, 607, 610, 610, 629, 645, 657, 668, 699], "ζ = 1": [126, 126, 140, 140, 209, 209, 231, 231, 257, 257, 283, 283, 302, 302, 303, 303, 343, 343, 346, 346, 375, 375, 387, 387, 454, 454, 506, 506, 528, 528, 535, 535, 538, 538, 566, 566, 644, 644, 661, 661, 664, 664]}, "(ζ, ζ, 0)": {"ζ = 0": [0, 0, 0, 178, 178, 227, 227, 246, 253, 257, 269, 269, 277, 313, 313, 321, 327, 335, 335, 345, 368, 383, 411, 450, 460, 460, 462, 499, 515, 521, 521, 547, 559, 559, 564, 564, 638, 643, 653, 665, 665, 679], "ζ = 1/4*": [85, 100, 138, 172, 202, 208, 228, 229, 249, 256, 259, 262, 287, 303, 320, 327, 345, 356, 366, 372, 372, 383, 399, 417, 428, 452, 470, 489, 493, 530, 551, 554, 562, 580, 587, 591, 631, 632, 651, 656, 657, 684], "ζ = 1/2": [141, 141, 173, 173, 226, 226, 239, 239, 251, 251, 262, 262, 294, 294, 310, 310, 318, 318, 375, 375, 403, 403, 428, 428, 440, 440, 462, 462, 489, 489, 568, 568, 597, 597, 616, 616, 623, 623, 639, 639, 652, 652]}, "(0, 0, ζ)": {"ζ = 0": [0, 0, 0, 178, 178, 227, 227, 246, 253, 257, 269, 269, 277, 313, 313, 321, 327, 335, 335, 345, 368, 383, 411, 450, 460, 460, 462, 499, 515, 521, 521, 547, 559, 559, 564, 564, 638, 643, 653, 665, 665, 679], "ζ = 1/2*": [74, 74, 123, 166, 166, 232, 232, 238, 258, 260, 260, 285, 288, 305, 305, 307, 334, 343, 343, 352, 370, 376, 404, 430, 456, 456, 471, 506, 518, 526, 526, 541, 548, 548, 568, 568, 637, 646, 660, 663, 663, 672], "ζ = 1": [126, 126, 140, 140, 209, 209, 231, 231, 257, 257, 283, 283, 302, 302, 303, 303, 343, 343, 346, 346, 375, 375, 387, 387, 454, 454, 506, 506, 528, 528, 535, 535, 538, 538, 566, 566, 644, 644, 661, 661, 664, 664]}}, "density_of_states": {"bin_width_cm-1": 40, "percent_of_modes": [0, 1, 2, 3, 6, 7, 9, 10, 7, 10, 6, 6, 4, 7, 7, 7, 8, 2]}, "mean_frequency_cm-1": 402, "mean_frequency_by_element_cm-1": {"Mg": 346, "Ni": 307, "O": 463}, "debye_temperature_of_the_mean_frequency_K": 770, "widest_gap_cm-1": 0, "zero_point_energy_meV_per_atom": 74.7, "vibrational_free_energy_meV_per_atom": {"50 K": 75, "100 K": 74, "200 K": 68, "298 K": 56, "600 K": -15, "1000 K": -165}, "vibrational_entropy_J_per_K_mol_atoms": {"50 K": 0.4, "100 K": 2.4, "200 K": 8.7, "298 K": 15.0, "600 K": 29.6, "1000 K": 41.6}, "isochoric_heat_capacity_J_per_K_mol_atoms": {"50 K": 1.1, "100 K": 5.2, "200 K": 13.4, "298 K": 18.1, "600 K": 22.9, "1000 K": 24.2}, "isochoric_specific_heat_at_298_K_J_per_g_K": 0.617, "mean_on_site_force_constant_N_per_m": {"Mg": 196, "Ni": 404, "O": 224}, "rms_displacement_along_one_axis_at_298_K_Å": {"Mg": 0.072, "Ni": 0.059, "O": 0.073}, "rms_displacement_along_one_axis_at_0_K_Å": {"Mg": 0.049, "Ni": 0.035, "O": 0.052}, "rms_displacement_by_axis_at_298_K_Å": {"Mg": {"c": 0.07, "perpendicular to c": 0.073}, "Ni": {"c": 0.064, "perpendicular to c": 0.057}, "O": {"c": 0.077, "perpendicular to c": 0.071}}}, "ground_state": {"method": "r²SCAN+U", "program": "dft", "energy_above_hull_meV_per_atom": 37, "magnetic_order": "ferromagnetic"}, "notes_on_the_results": {"notes": ["With so small a gap the electrons are smeared by 0.15 eV, as a metal's are, which can put some of them across it.", "The band gap in r²SCAN+U is too small for Born charges, so the LO–TO splitting is left out near Γ, and the top of each band of modes may be too low. So may the highest frequency, and any gap between the bands may be too wide or not be real.", "The zone's boundary is listed only where a wave doubles the cell. The softest mode there has 61% of its kinetic energy on Ni and 34% on O, and moves the atoms mostly perpendicular to c.", "The spectrum has no gap wider than 6 cm⁻¹.", "The forces are those of its calculated ferromagnetic order at 0 K.", "The remaining notes are on the crystal's structure and ground state.", "Another structure of this formula, one from our own calculations in space group Imma, lies 34 meV per atom below the crystal.", "The gap depends on the magnetic order: on the k-points of the final runs in r²SCAN+U, an order with opposed spins at +3.9 meV per Ni has a gap about 0.4 eV wider than the given order's."]}, "run_times": {"this_property": ["r²SCAN+U single point, 35 runs (spin-polarised): from 17 s (14 atoms, 8×8×8 k-mesh) to 2.8 min (28 atoms, 256 k-points) on 16 vCPUs (AMD EPYC), summing to 65 min.", "phonopy, phonon spectrum and thermal properties from given force constants (14 atoms): 4 s on 4 vCPUs (Intel Xeon).", "phonopy, phonon density of states from given force constants (14 atoms): 3 s on 4 vCPUs (Intel Xeon).", "phonopy, phonon dispersion from given force constants (14 atoms): 2 s on 4 vCPUs (Intel Xeon).", "Together these used 17 vCPU-hours."]}}